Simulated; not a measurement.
{"formula": "BaPr2Sc2O7", "space_group": "P4_2/mnm", "property": "point defect", "of": {"defect": "Ba vacancy"}, "method": {"name": "DD-RSH-CAM supercell at one k-point, with the atoms held where r²SCAN left them after a search in PBEsol, and corrected for its size", "program": "VASP 6.6.1, with our DFT code for the band gap and the permittivities, and pydefect 0.10.1 for the correction"}, "notes": ["At a charge of 0 or above, the vacancy's holes can bond the anions around it in many ways. So further starting structures brought those anions together, or moved one towards the empty site. The most promising new structures, if any, were also relaxed in r²SCAN, and count where it finds them clearly lower. A still lower one isn't ruled out. A real Pr ion may take a hole itself, and turn tetravalent, so a state or level that has holes on other atoms may not be real.", "Only the nearest neighbours are listed, so longer bonds may be left out.", "In our tests on nine oxides of Zn, Cd or main-group metals, DD-RSH-CAM's gap was always wider than the measured one, by 0.7 eV on average. So this gap may be too wide, and levels may lie nearer one edge or both than is given.", "The remaining notes are on the crystal's structure and ground state.", "Pr is calculated as trivalent, with its 4f electrons held in the core, so their moment and levels are left out. Its PAW file is pslibrary's, regenerated with an added f projector that was set by agreement with VASP.", "Pr's filled 4f level can really lie above the anions' bands, and narrow the gap greatly.", "The gap in r²SCAN is usually too narrow, unless a real 4f level lies inside it."], "caution": "Some of these results are doubtful; see the notes after them.", "values": {"host_band_gap_eV": 6.4, "stable_charges": [2, 1, -1, -2], "further_charges_may_be_stable": true, "transition_levels": [{"charges": "+2/+1", "above_valence_band_eV": null, "below_conduction_band_eV": null}, {"charges": "+1/-1", "above_valence_band_eV": 1.08, "below_conduction_band_eV": 5.32}, {"charges": "-1/-2", "above_valence_band_eV": 1.93, "below_conduction_band_eV": 4.47}]}, "structure": {"cell": {"a": 5.812, "c": 20.51}, "sites": [["Ba", "4f", 0.2408, 0.2408, 0], ["Pr", "8j", 0.2278, 0.2278, 0.1836], ["Sc", "8j", 0.2436, 0.2436, 0.3996], ["O", "4e", 0, 0, 0.0939], ["O", "4e", 0, 0, 0.3736], ["O", "4g", 0.283, 0.717, 0], ["O", "8h", 0, 0.5, 0.1116], ["O", "8j", 0.3087, 0.3087, 0.2918]], "relaxed_in": "r²SCAN", "starting_structure": "a calculated one from the Materials Project"}, "ground_state": {"method": "r²SCAN", "program": "our DFT code", "energy_above_hull_meV_per_atom": 0, "magnetic_order_without_4f_moments": "none"}, "notes_on_the_results": {"notes": ["Charges from +2 to −2 were calculated, in a supercell of 192 atoms whose images lie 11.6 Å apart. There, at one mean-value k-point, away from Γ, VASP relaxed 35 defect structures with PBEsol, and then, with r²SCAN, the best at each charge that the defect held. A relaxation stops, often at its first step in the second functional, once it is predicted to gain under 4 meV more in the first or 8 meV in the second, and that gain is counted. One that runs out of steps may have up to 50 meV left. The size correction (after Kumagai and Oba) uses a static permittivity of 21.", "VASP then ran DD-RSH-CAM on six of the defect's structures and on the perfect cell, with the atoms held. Those are the states that were stable in r²SCAN or might become so, and the hybrid hasn't tested any other charge. The valence-band top is the perfect cell's highest level, moved by r²SCAN's step from its k-point to the true top, and the gap of 6.4 eV is DD-RSH-CAM's by our DFT code. The 4f electrons of Pr are held in the core, so any band edge, level or trapping that they would bring is left out. DD-RSH-CAM's share of exact exchange falls from 100% at short range to 23% at long range, which is the inverse of the crystal's electronic permittivity, and is half way between at 0.3 Å.", "A hybrid can put a charge's structures and spins in another order than r²SCAN does, and tends to favour bonds between anions. So any other one that r²SCAN had relaxed was to be repeated too, if by r²SCAN's differences of energy it would come within 0.2 eV of being stable in DD-RSH-CAM, or within 0.8 eV where it has more such bonds than r²SCAN's choice. None came so near.", "As the Fermi level rises through the gap, the defect's charge goes from +2 to +1, then −1, then −2. (+1/−1) lies 1.08 eV above the valence-band top and 5.32 eV below the conduction-band bottom. It takes more than one electron at once (negative U), and there the charge 0 lies 0.12 eV higher. (−1/−2) lies 1.93 eV above the valence-band top and 4.47 eV below the conduction-band bottom.", "At a charge of −2, its 12 nearest O (at first 2.76 to 3.36 Å away) move about 0.1 Å outwards. At a charge of −1, with one unpaired electron and 85% of the atoms' spin on one O, its 12 nearest O (at first 2.76 to 3.36 Å away) move about 0.1 Å outwards. At a charge of +1, with one unpaired electron and 62% of the atoms' spin on one O, one O atom nearby moves 1.4 Å towards the site, and then has 1 O at 1.47 Å. At a charge of +2, one O atom nearby moves 1.7 Å, and then has 1 O at 1.51 Å, while one other O atom moves 1.6 Å, and 4 atoms have between them formed 2 O–O bonds of 1.51 Å.", "At a charge of +1, DD-RSH-CAM leaves a force of 1.8 eV/Å, net of any in the perfect cell, on an atom, so that state might gain up to some tenths of an eV by relaxing. With self-interaction taken out, the study in r²SCAN traps a hole 1.07 eV from the valence-band top, at a charge of −1. Methods can differ by half an eV or more on such a carrier, even on one structure.", "The study in r²SCAN has these doubts, which the hybrid hasn't tested. With the Fermi level at the valence-band top, Pr on Ba's site and a distant vacancy of Pr together cost 2.8 eV less, so there this vacancy may turn into such a pair.", "Separate calculations, on this crystal or similar ones, suggest that, at a charge of +2, the vacancy may have a lower structure than this search found, in which an atom of another element has left its own site for the empty one. So the values that this is estimated to change most aren't given, and others may be off by some tenths of an eV. The other values and notes are for the structures that were found, which may persist behind a barrier that wasn't calculated."], "on_the_method": {"known_error": "This sort of defect wasn't checked systematically, but donors' levels deeper than 0.1 eV were 0.4 eV from measured ones on average, and anion vacancies' 0.2 eV."}}, "run_times": {"this_property": ["Our DFT code, r²SCAN DFPT permittivity and Born charges with their ground state (48 atoms, 16 k-points, 16-point k-mesh for the field's response in a reduced basis): 8.1 min on 16 vCPUs (Intel Xeon).", "Our DFT code, RPA@r²SCAN dielectric matrix at one q-point with its ground state (48 atoms, 2 k-points, 2,890 empty bands, 100 eV screening cutoff): 4.2 min on 16 vCPUs (Intel Xeon).", "Our DFT code, DD-RSH-CAM single point (48 atoms, 16 k-points): 4.9 min on 32 vCPUs (Intel Xeon).", "Our DFT code, DD-RSH-CAM's screened stand-in single point with band energies (48 atoms, 16 k-points, bands at 1 k-point): 7.3 min on 32 vCPUs (Intel Xeon).", "Our DFT code, r²SCAN single point (48 atoms, 16 k-points): 26 s on 4 vCPUs (AMD EPYC).", "Our DFT code, HSE06 single point with band energies (48 atoms, 16 k-points, bands at 1 k-point): 3.0 min on 32 vCPUs (Intel Xeon).", "Our DFT code, r²SCAN single point with band energies (48 atoms, 36 k-points, bands at 4 k-points): 16 s on 16 vCPUs (AMD EPYC).", "Our DFT code, r²SCAN DFPT Γ-point phonons, permittivity and Born charges with their ground state (48 atoms, 16 k-points, 16-point k-mesh for the field's response in a reduced basis): 40 min on 16 vCPUs (AMD EPYC).", "pydefect, finite-size charge corrections, 43 runs: 2 to 12 s each on 4 vCPUs, summing to 2.6 min.", "Its runs, timed or not, include those on the perfect crystal, and the semilocal search for the defect's structures."]}}